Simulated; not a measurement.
{"formula": "ZrFe6Ge4", "space_group": "R-3m", "property": "orbital make-up of the electronic states", "method": {"name": "r²SCAN, with Löwdin's projections of the states", "program": "our DFT code", "known_error": "In our tests on 61 crystals, our DFT code and VASP agreed within 0.05 eV on a centre and 1 point on a share nine times in ten, but another choice of orbitals often changes a share by 10 to 60% of itself, and typically moves a centre by 0.1 eV, or by 0.3 for an early metal's d and 0.7 for a metal's p."}, "notes": ["Our DFT code projects the states on free atoms' orbitals, made orthogonal by Löwdin's method, and our own script averages over energy, so counts and shares are approximate.", "A shell's centre is the mean energy of the middle 80% of its filled states, over all its element's atoms, and its marks are the means around their 10% and 90% points. Its count includes its share of the bonds, so a formally empty shell has one too.", "Energies are from the Fermi level, and states are counted down to −12 eV, or −17 for Zr 4d, Ge 4s and Ge 4p. A shell may have gaps between its marks, so its centre is a mean and needn't be a level. Weight in a distant band can pull a mark far out, and the centre too.", "Densities of states are of both spins, and are converged to about 5%, except beside narrow peaks and in dips. Those at the Fermi level are averaged over about 0.1 eV, so beside a steep edge they take in its tail.", "The rest of the states lies in shells that aren't named, such as most elements' outer s, or in no orbital, as between the atoms. Most metals' empty p shells aren't projected on, so their neighbours' counts and shares take in part of that weight.", "The remaining notes are on the crystal's structure and ground state.", "r²SCAN puts the magnetic metals Cr, Fe and Co too low in energy beside many of their compounds, so one that has been made can seem unstable, most of all where that element is among its competing phases.", "r²SCAN can give a metal moments that are too large, or that the real one lacks, and can choose the wrong order."], "structure": {"cell": {"a": 5.095, "c": 20.052}, "sites": [["Zr", "3a", 0, 0, 0], ["Fe", "18h", 0.1631, 0.8369, 0.4367], ["Ge", "6c", 0, 0, 0.131], ["Ge", "6c", 0, 0, 0.3329]], "relaxed_in": "r²SCAN", "starting_structure": "a calculated one from the Materials Cloud three-dimensional crystals database, as copied in the data set Massive Atomic Diversity"}, "values": {"filled_shells": {"Zr 4d": {"electrons_per_atom": 3.4, "centre_eV": -2.77, "lower_mark_eV": -7.9, "upper_mark_eV": -0.5}, "Fe 3d": {"electrons_per_atom": 6.8, "centre_eV": -3.08, "lower_mark_eV": -5.1, "upper_mark_eV": -1.1}, "Ge 4s": {"electrons_per_atom": 1.4, "centre_eV": -9.81, "lower_mark_eV": -11.7, "upper_mark_eV": -4.6}, "Ge 4p": {"electrons_per_atom": 3.2, "centre_eV": -4.26, "lower_mark_eV": -7.4, "upper_mark_eV": -1.4}}, "states_at_the_fermi_level_per_eV_per_atom": 0.35, "mean_states_per_eV_per_atom_in_ranges_from_the_fermi_level": {"−1.5 to 0 eV": 0.53, "−0.3 to 0 eV": 0.31, "0 to 0.3 eV": 0.51, "0 to 1.5 eV": 0.87}, "shares_at_the_fermi_level_percent": {"Fe 3d": 72, "Zr 4d": 11, "Ge 4p": 10, "Ge 4s": 2, "the rest": 5}, "states_at_the_fermi_level_per_eV_per_atom_of_its_element": {"Zr 4d": 0.43, "Fe 3d": 0.46, "Ge 4s": 0.016, "Ge 4p": 0.098}}, "ground_state": {"method": "r²SCAN", "program": "our DFT code", "energy_above_hull_meV_per_atom": 4, "magnetic_order": "antiferromagnetic"}, "notes_on_the_results": {"notes": ["Within 1.5 eV of the Fermi level the density of states, per eV and atom and averaged over about 0.1 eV, is highest (1.26) at +1.25 eV. Within 1.5 eV of the Fermi level it is lowest (0.28) at −0.10 eV."]}, "run_times": {"this_property": ["Our DFT code, r²SCAN single point with density of states (22 atoms, 8×8×8 k-mesh, 15×15×15 k-mesh for the density of states, spin-polarised): 1.7 min on 16 vCPUs (AMD EPYC)."]}}